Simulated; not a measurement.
{"material": "amorphous Al₀.₉In₀.₁O₁.₂₉N₀.₁₄ on GaN", "family": "amorphous insulators on GaN and silicon carbide", "design": {"channel": "GaN", "host": "Al", "guest": "In", "share": 0.1, "nitrogen": 0.1}, "what": "one periodic stack of amorphous Al₀.₉In₀.₁O₁.₂₉N₀.₁₄ and GaN(0001), with two interfaces", "formula": "Al49Ga120In5H18N128O78", "method": "Quenched from the melt with the learned potential PET-MAD, and partly relaxed in r²SCAN with the channel's inner planes held. The barriers use this stack's line-up, HSE06 edges for the channel, and dielectric-dependent PBE0 edges for the vibrating glass. The channel is two mirrored halves, whose backs are capped with hydrogen and face each other across a gap.", "check_against_measurements": {"summary": "Barriers for holes were compared with 18 photoemission values from three groups, mostly of simple oxides on GaN. A change of insulator within one group's values was 0.63 eV off, against 1.03 eV for predicting no change, but among the metal oxides alone it was hardly better than predicting no change. Barriers for electrons failed the same check (1.6 eV off, no better than no change), and oxynitrides, the interface's own dipole and the other properties are unchecked.", "properties": {"barrier for holes": {"bar": "missed, with an error in a change of 0.63 eV, where 0.5 was allowed and predicting no change gives 1.03", "least_change_taken_as_resolved": "0.65 eV"}}, "failed": {"barrier for electrons": "an error in a change of 1.63 eV, against a bar of 0.50 and 1.60 for predicting no change"}}, "known_limit": "Against 12 measured cases on GaN and SiC, ten of this method's conduction edges were within about 0.8 eV, as often high as low. MgO's was about 3 eV too low, and that of an oxide of Al and Ti 1.5 eV too high. So a change in the barrier for electrons between insulators was no better than predicting none.", "caveats": ["By our own rule, a cell is partly crystallised if its cations' strongest Bragg peak is over half a perfect crystal's. Glassy ones have 0.15 to 0.4 of it, and some lie between.", "The hybrid's gaps of these glasses can miss those of real films by about 2 eV either way. Silica's is 9.9 eV against a measured 8.9 (Afanas'ev and Stesmans, 2000), and MgO's barriers on GaN are 2.3 eV for holes and 0.1 for electrons, against a measured 1.2 and 2.8 (Supardan and colleagues, 2019)."], "against_photoemission": "This very pair wasn't compared. In the check's Al₂O₃ on GaN, the insulator's conduction edge over the channel's valence edge is 0.13 eV above the median of 3 series of measurements (whose values span 0.8 eV), and the barrier for holes is within 0.1 eV of the median of 2 series of measurements (whose values span 0.8 eV). Nitrogen moves the valence edge, and this design may miss by another amount.", "quench_ps": 13.8, "partly_crystallised": false, "strongest_bragg_peak_of_the_cations": 0.239, "barriers_ev": {"electrons": 1.204, "holes": 1.195}, "r2scan_gap_at_one_k_point_ev": 1.378, "largest_force_left_ev_angstrom": 0.108, "structure_from_learned_potential": {"lattice_angstrom": [[9.567, 5.524, 0.0], [-9.567, 5.524, 0.0], [0.0, 0.0, 45.935]], "sites_fractional": [["Ga", 0.994, 0.4968, 0.6082], ["Ga", 0.1679, 0.8325, 0.6099], ["Ga", 0.0045, 0.9951, 0.6115], ["Ga", 0.1691, 0.3343, 0.6102], ["Ga", 0.326, 0.6659, 0.6066], ["Ga", 0.3421, 0.1649, 0.6137], ["Ga", 0.4947, 0.4976, 0.6096], ["Ga", 0.6657, 0.8303, 0.6107], ["Ga", 0.5002, 0.9952, 0.6123], ["Ga", 0.6645, 0.3314, 0.61], ["Ga", 0.8224, 0.6611, 0.6119], ["Ga", 0.8406, 0.1667, 0.6127], ["N", 0.159, 0.6648, 0.5946], ["N", 0.3358, 0.9974, 0.5968], ["N", 0.171, 0.1654, 0.5987], ["N", 0.3305, 0.4992, 0.5952], ["N", 0.5004, 0.831, 0.5967], ["N", 0.4987, 0.3332, 0.5965], ["N", 0.6624, 0.6648, 0.5964], ["N", 0.8355, 0.9975, 0.5982], ["N", 0.6696, 0.1629, 0.5987], ["N", 0.8287, 0.4997, 0.5961], ["N", 0.9955, 0.8252, 0.5975], ["N", 0.0009, 0.3319, 0.5967], ["Ga", 0.1652, 0.6668, 0.553], ["Ga", 0.3341, 0.0002, 0.5546], ["Ga", 0.168, 0.1664, 0.5553], ["Ga", 0.3331, 0.4994, 0.5534], ["Ga", 0.5008, 0.834, 0.5541], ["Ga", 0.4993, 0.3329, 0.5544], ["Ga", 0.6665, 0.6665, 0.5541], ["Ga", 0.8339, 1.0, 0.555], ["Ga", 0.6672, 0.1658, 0.5552], ["Ga", 0.8324, 0.5005, 0.554], ["Ga", 0.999, 0.8316, 0.5547], ["Ga", 0.0001, 0.3327, 0.5541], ["N", 0.0, 0.5, 0.5403], ["N", 0.1667, 0.8333, 0.5403], ["N", 0.0, 0.0, 0.5403], ["N", 0.1667, 0.3333, 0.5403], ["N", 0.3333, 0.6667, 0.5403], ["N", 0.3333, 0.1667, 0.5403], ["N", 0.5, 0.5, 0.5403], ["N", 0.6667, 0.8333, 0.5403], ["N", 0.5, 0.0, 0.5403], ["N", 0.6667, 0.3333, 0.5403], ["N", 0.8333, 0.6667, 0.5403], ["N", 0.8333, 0.1667, 0.5403], ["Ga", 0.0, 0.5, 0.4977], ["Ga", 0.1667, 0.8333, 0.4977], ["Ga", 0.0, 0.0, 0.4977], ["Ga", 0.1667, 0.3333, 0.4977], ["Ga", 0.3333, 0.6667, 0.4977], ["Ga", 0.3333, 0.1667, 0.4977], ["Ga", 0.5, 0.5, 0.4977], ["Ga", 0.6667, 0.8333, 0.4977], ["Ga", 0.5, 0.0, 0.4977], ["Ga", 0.6667, 0.3333, 0.4977], ["Ga", 0.8333, 0.6667, 0.4977], ["Ga", 0.8333, 0.1667, 0.4977], ["N", 0.1667, 0.6667, 0.4838], ["N", 0.3333, 1.0, 0.4838], ["N", 0.1667, 0.1667, 0.4838], ["N", 0.3333, 0.5, 0.4838], ["N", 0.5, 0.8333, 0.4838], ["N", 0.5, 0.3333, 0.4838], ["N", 0.6667, 0.6667, 0.4838], ["N", 0.8333, 1.0, 0.4838], ["N", 0.6667, 0.1667, 0.4838], ["N", 0.8333, 0.5, 0.4838], ["N", 0.0, 0.8333, 0.4838], ["N", 1.0, 0.3333, 0.4838], ["Ga", 0.1667, 0.6667, 0.4412], ["Ga", 0.3333, 1.0, 0.4412], ["Ga", 0.1667, 0.1667, 0.4412], ["Ga", 0.3333, 0.5, 0.4412], ["Ga", 0.5, 0.8333, 0.4412], ["Ga", 0.5, 0.3333, 0.4412], ["Ga", 0.6667, 0.6667, 0.4412], ["Ga", 0.8333, 1.0, 0.4412], ["Ga", 0.6667, 0.1667, 0.4412], ["Ga", 0.8333, 0.5, 0.4412], ["Ga", 0.0, 0.8333, 0.4412], ["Ga", 1.0, 0.3333, 0.4412], ["N", 0.0, 0.5, 0.4273], ["N", 0.1667, 0.8333, 0.4273], ["N", 0.0, 0.0, 0.4273], ["N", 0.1667, 0.3333, 0.4273], ["N", 0.3333, 0.6667, 0.4273], ["N", 0.3333, 0.1667, 0.4273], ["N", 0.5, 0.5, 0.4273], ["N", 0.6667, 0.8333, 0.4273], ["N", 0.5, 0.0, 0.4273], ["N", 0.6667, 0.3333, 0.4273], ["N", 0.8333, 0.6667, 0.4273], ["N", 0.8333, 0.1667, 0.4273], ["Ga", 0.0, 0.5, 0.3847], ["Ga", 0.1667, 0.8333, 0.3847], ["Ga", 0.0, 0.0, 0.3847], ["Ga", 0.1667, 0.3333, 0.3847], ["Ga", 0.3333, 0.6667, 0.3847], ["Ga", 0.3333, 0.1667, 0.3847], ["Ga", 0.5, 0.5, 0.3847], ["Ga", 0.6667, 0.8333, 0.3847], ["Ga", 0.5, 0.0, 0.3847], ["Ga", 0.6667, 0.3333, 0.3847], ["Ga", 0.8333, 0.6667, 0.3847], ["Ga", 0.8333, 0.1667, 0.3847], ["N", 0.1667, 0.6667, 0.3707], ["N", 0.3333, 1.0, 0.3707], ["N", 0.1667, 0.1667, 0.3707], ["N", 0.3333, 0.5, 0.3707], ["N", 0.5, 0.8333, 0.3707], ["N", 0.5, 0.3333, 0.3707], ["N", 0.6667, 0.6667, 0.3707], ["N", 0.8333, 1.0, 0.3707], ["N", 0.6667, 0.1667, 0.3707], ["N", 0.8333, 0.5, 0.3707], ["N", 0.0, 0.8333, 0.3707], ["N", 1.0, 0.3333, 0.3707], ["H", 0.3333, 1.0, 0.3485], ["H", 0.1667, 0.1667, 0.3485], ["H", 0.3333, 0.5, 0.3485], ["H", 0.5, 0.8333, 0.3485], ["H", 0.6667, 0.6667, 0.3485], ["H", 0.6667, 0.1667, 0.3485], ["H", 0.8333, 0.5, 0.3485], ["H", 0.0, 0.8333, 0.3485], ["H", 1.0, 0.3333, 0.3485], ["Ga", 0.0037, 0.5022, 0.0009], ["Ga", 0.1709, 0.8344, 0.001], ["Ga", 0.0039, 0.9999, 0.0038], ["Ga", 0.1632, 0.329, 0.9998], ["Ga", 0.345, 0.6683, 0.9977], ["Ga", 0.3313, 0.1727, 0.9967], ["Ga", 0.5079, 0.5, 0.0005], ["Ga", 0.6711, 0.8408, 0.0003], ["Ga", 0.5064, 0.0046, 0.0009], ["Ga", 0.6737, 0.3385, 0.0032], ["Ga", 0.8405, 0.672, 0.9997], ["Ga", 0.8358, 0.1702, 0.9993], ["N", 0.1764, 0.6669, 0.0131], ["N", 0.3372, 0.0067, 0.0118], ["N", 0.1703, 0.1701, 0.0151], ["N", 0.3357, 0.4975, 0.0116], ["N", 0.5014, 0.8352, 0.0142], ["N", 0.5006, 0.3316, 0.0139], ["N", 0.6714, 0.6716, 0.0136], ["N", 0.8369, 0.0058, 0.0145], ["N", 0.6706, 0.1695, 0.015], ["N", 0.8407, 0.5067, 0.0152], ["N", 0.005, 0.8325, 0.0156], ["N", 0.0018, 0.336, 0.0143], ["Ga", 0.1685, 0.6665, 0.0561], ["Ga", 0.3339, 0.0019, 0.0557], ["Ga", 0.1681, 0.1678, 0.0569], ["Ga", 0.3334, 0.4998, 0.0557], ["Ga", 0.4998, 0.833, 0.0565], ["Ga", 0.4989, 0.3323, 0.0564], ["Ga", 0.6678, 0.6676, 0.0563], ["Ga", 0.8333, 0.0011, 0.0568], ["Ga", 0.6676, 0.1667, 0.057], ["Ga", 0.8349, 0.5016, 0.0572], ["Ga", 0.0002, 0.8324, 0.0573], ["Ga", 1.0, 0.3333, 0.0566], ["N", 0.0, 0.5, 0.0705], ["N", 0.1667, 0.8333, 0.0705], ["N", 0.0, 0.0, 0.0705], ["N", 0.1667, 0.3333, 0.0705], ["N", 0.3333, 0.6667, 0.0705], ["N", 0.3333, 0.1667, 0.0705], ["N", 0.5, 0.5, 0.0705], ["N", 0.6667, 0.8333, 0.0705], ["N", 0.5, 0.0, 0.0705], ["N", 0.6667, 0.3333, 0.0705], ["N", 0.8333, 0.6667, 0.0705], ["N", 0.8333, 0.1667, 0.0705], ["Ga", 0.0, 0.5, 0.1131], ["Ga", 0.1667, 0.8333, 0.1131], ["Ga", 0.0, 0.0, 0.1131], ["Ga", 0.1667, 0.3333, 0.1131], ["Ga", 0.3333, 0.6667, 0.1131], ["Ga", 0.3333, 0.1667, 0.1131], ["Ga", 0.5, 0.5, 0.1131], ["Ga", 0.6667, 0.8333, 0.1131], ["Ga", 0.5, 0.0, 0.1131], ["Ga", 0.6667, 0.3333, 0.1131], ["Ga", 0.8333, 0.6667, 0.1131], ["Ga", 0.8333, 0.1667, 0.1131], ["N", 0.1667, 0.6667, 0.127], ["N", 0.3333, 1.0, 0.127], ["N", 0.1667, 0.1667, 0.127], ["N", 0.3333, 0.5, 0.127], ["N", 0.5, 0.8333, 0.127], ["N", 0.5, 0.3333, 0.127], ["N", 0.6667, 0.6667, 0.127], ["N", 0.8333, 1.0, 0.127], ["N", 0.6667, 0.1667, 0.127], ["N", 0.8333, 0.5, 0.127], ["N", 0.0, 0.8333, 0.127], ["N", 1.0, 0.3333, 0.127], ["Ga", 0.1667, 0.6667, 0.1696], ["Ga", 0.3333, 1.0, 0.1696], ["Ga", 0.1667, 0.1667, 0.1696], ["Ga", 0.3333, 0.5, 0.1696], ["Ga", 0.5, 0.8333, 0.1696], ["Ga", 0.5, 0.3333, 0.1696], ["Ga", 0.6667, 0.6667, 0.1696], ["Ga", 0.8333, 1.0, 0.1696], ["Ga", 0.6667, 0.1667, 0.1696], ["Ga", 0.8333, 0.5, 0.1696], ["Ga", 0.0, 0.8333, 0.1696], ["Ga", 1.0, 0.3333, 0.1696], ["N", 0.0, 0.5, 0.1836], ["N", 0.1667, 0.8333, 0.1836], ["N", 0.0, 0.0, 0.1836], ["N", 0.1667, 0.3333, 0.1836], ["N", 0.3333, 0.6667, 0.1836], ["N", 0.3333, 0.1667, 0.1836], ["N", 0.5, 0.5, 0.1836], ["N", 0.6667, 0.8333, 0.1836], ["N", 0.5, 0.0, 0.1836], ["N", 0.6667, 0.3333, 0.1836], ["N", 0.8333, 0.6667, 0.1836], ["N", 0.8333, 0.1667, 0.1836], ["Ga", 0.0, 0.5, 0.2262], ["Ga", 0.1667, 0.8333, 0.2262], ["Ga", 0.0, 0.0, 0.2262], ["Ga", 0.1667, 0.3333, 0.2262], ["Ga", 0.3333, 0.6667, 0.2262], ["Ga", 0.3333, 0.1667, 0.2262], ["Ga", 0.5, 0.5, 0.2262], ["Ga", 0.6667, 0.8333, 0.2262], ["Ga", 0.5, 0.0, 0.2262], ["Ga", 0.6667, 0.3333, 0.2262], ["Ga", 0.8333, 0.6667, 0.2262], ["Ga", 0.8333, 0.1667, 0.2262], ["N", 0.1667, 0.6667, 0.2401], ["N", 0.3333, 1.0, 0.2401], ["N", 0.1667, 0.1667, 0.2401], ["N", 0.3333, 0.5, 0.2401], ["N", 0.5, 0.8333, 0.2401], ["N", 0.5, 0.3333, 0.2401], ["N", 0.6667, 0.6667, 0.2401], ["N", 0.8333, 1.0, 0.2401], ["N", 0.6667, 0.1667, 0.2401], ["N", 0.8333, 0.5, 0.2401], ["N", 0.0, 0.8333, 0.2401], ["N", 1.0, 0.3333, 0.2401], ["H", 0.3333, 1.0, 0.2623], ["H", 0.1667, 0.1667, 0.2623], ["H", 0.3333, 0.5, 0.2623], ["H", 0.5, 0.8333, 0.2623], ["H", 0.6667, 0.6667, 0.2623], ["H", 0.6667, 0.1667, 0.2623], ["H", 0.8333, 0.5, 0.2623], ["H", 0.0, 0.8333, 0.2623], ["H", 1.0, 0.3333, 0.2623], ["O", 0.6352, 0.6345, 0.7106], ["N", 0.8484, 0.6644, 0.958], ["Al", 0.0334, 0.3158, 0.6738], ["Al", 0.4449, 0.4373, 0.8791], ["Al", 0.2664, 0.1948, 0.7661], ["N", 0.9409, 0.0251, 0.9128], ["O", 0.9952, 0.667, 0.6848], ["O", 0.6275, 0.3085, 0.8041], ["O", 0.6847, 0.353, 0.8608], ["O", 0.0914, 0.2111, 0.6969], ["O", 0.1599, 0.4082, 0.7461], ["O", 0.8078, 0.8685, 0.753], ["Al", 0.9512, 0.1673, 0.8308], ["O", 0.7494, 0.5988, 0.8204], ["N", 0.6844, 0.9541, 0.7057], ["O", 0.4924, 0.9646, 0.6522], ["O", 0.4922, 0.1184, 0.6999], ["O", 0.3732, 0.8444, 0.9192], ["O", 0.6005, 0.7885, 0.8064], ["O", 0.353, 0.5094, 0.8045], ["O", 0.2852, 0.3907, 0.8598], ["In", 0.252, 0.1841, 0.6815], ["O", 0.4518, 0.044, 0.8103], ["O", 0.3747, 0.3809, 0.7531], ["O", 0.1089, 0.9335, 0.8661], ["Al", 0.1315, 0.6466, 0.6656], ["Al", 0.9049, 0.0326, 0.7713], ["O", 0.0091, 0.5041, 0.9587], ["O", 0.8865, 0.1513, 0.7498], ["In", 0.6393, 0.1714, 0.8378], ["Al", 0.7737, 0.8588, 0.8223], ["O", 0.3638, 0.8403, 0.6969], ["Al", 0.9921, 0.3452, 0.9433], ["O", 0.9285, 0.8741, 0.7012], ["O", 0.9356, 0.6513, 0.8558], ["O", 0.0462, 0.8093, 0.7523], ["In", 0.798, 0.0762, 0.8927], ["O", 0.6811, 0.2101, 0.7398], ["Al", 0.5513, 0.28, 0.6781], ["O", 0.5489, 0.016, 0.9614], ["O", 0.636, 0.6873, 0.9174], ["Al", 0.8306, 0.5154, 0.6682], ["Al", 0.2434, 0.3341, 0.8221], ["N", 0.4617, 0.6989, 0.7506], ["Al", 0.6255, 0.301, 0.8974], ["O", 0.4722, 0.5214, 0.6491], ["O", 0.5388, 0.4981, 0.96], ["O", 0.1587, 0.8595, 0.8187], ["Al", 0.448, 0.1888, 0.7977], ["O", 0.0131, 0.9661, 0.6511], ["Al", 0.0796, 0.0505, 0.8866], ["O", 0.9339, 0.5899, 0.7915], ["O", 0.1067, 0.2918, 0.9603], ["Al", 0.0024, 0.654, 0.9453], ["O", 0.5991, 0.8878, 0.9032], ["Al", 0.1999, 0.3715, 0.8954], ["O", 0.4897, 0.9864, 0.8588], ["Al", 0.4278, 0.8421, 0.8821], ["O", 0.158, 0.7988, 0.9616], ["Al", 0.694, 0.4987, 0.9452], ["O", 0.0558, 0.1118, 0.8506], ["Al", 0.0591, 0.2297, 0.7344], ["O", 0.8202, 0.1701, 0.8516], ["In", 0.8566, 0.9852, 0.6753], ["O", 0.6817, 0.3544, 0.6491], ["Al", 0.7749, 0.1411, 0.7216], ["In", 0.8337, 0.8418, 0.9386], ["O", 0.5159, 0.194, 0.9283], ["N", 0.0836, 0.0929, 0.7536], ["O", 0.6706, 0.8243, 0.6523], ["O", 0.6954, 0.3547, 0.9636], ["Al", 0.6217, 0.7418, 0.8812], ["O", 0.1564, 0.5143, 0.6894], ["Al", 0.6493, 0.7842, 0.7301], ["Al", 0.3348, 0.5106, 0.7642], ["O", 0.9348, 0.4903, 0.7396], ["O", 0.8313, 0.2111, 0.9596], ["O", 0.3708, 0.4879, 0.9096], ["Al", 0.0488, 0.8519, 0.6774], ["Al", 0.4962, 0.0975, 0.7379], ["O", 0.0514, 0.3661, 0.9075], ["Al", 0.3555, 0.9854, 0.675], ["O", 0.7704, 0.6327, 0.6529], ["O", 0.189, 0.3669, 0.651], ["Al", 0.4929, 0.8287, 0.7809], ["O", 0.2775, 0.6489, 0.6453], ["Al", 0.5262, 0.8617, 0.6783], ["O", 0.7233, 0.478, 0.9091], ["Al", 0.5395, 0.4595, 0.7297], ["Al", 0.983, 0.9039, 0.7373], ["Al", 0.4365, 0.6703, 0.8256], ["O", 0.6797, 0.8689, 0.9607], ["O", 0.0119, 0.9896, 0.9649], ["O", 0.9401, 0.8712, 0.814], ["O", 0.2248, 0.0113, 0.916], ["Al", 0.3249, 0.5414, 0.665], ["O", 0.7578, 0.8637, 0.8597], ["Al", 0.9564, 0.717, 0.818], ["Al", 0.5276, 0.8658, 0.9411], ["O", 0.3657, 0.7689, 0.8092], ["Al", 0.0933, 0.7667, 0.8732], ["O", 0.7256, 0.2091, 0.9084], ["O", 0.4148, 0.6837, 0.9579], ["O", 0.1963, 0.2145, 0.9073], ["Al", 0.7545, 0.3972, 0.7341], ["N", 0.3844, 0.1572, 0.6531], ["O", 0.7209, 0.4124, 0.6978], ["O", 0.0745, 0.7256, 0.9109], ["Al", 0.1174, 0.9998, 0.8286], ["O", 0.1846, 0.6583, 0.7433], ["N", 0.6685, 0.469, 0.755], ["Al", 0.4814, 0.5898, 0.9379], ["O", 0.1804, 0.8273, 0.651], ["O", 0.0797, 0.3019, 0.8116], ["O", 0.4615, 0.9329, 0.7538], ["Al", 0.7442, 0.5368, 0.8579], ["Al", 0.7327, 0.4866, 0.7914], ["O", 0.9278, 0.2972, 0.7058], ["O", 0.4503, 0.2908, 0.8896], ["O", 0.2056, 0.9798, 0.6954], ["Al", 0.6609, 0.1899, 0.9452], ["Al", 0.3318, 0.8882, 0.8305], ["O", 0.9759, 0.4959, 0.6487], ["O", 0.4582, 0.7069, 0.8635], ["Al", 0.0291, 0.6523, 0.7584], ["O", 0.2547, 0.7804, 0.8641], ["N", 0.279, 0.1902, 0.8079], ["O", 0.4012, 0.1532, 0.7595], ["Al", 0.1062, 0.1404, 0.9432], ["O", 0.4648, 0.6793, 0.685], ["O", 0.6028, 0.5722, 0.8664], ["Al", 0.3564, 0.7745, 0.7318], ["Al", 0.6165, 0.6495, 0.6706], ["O", 0.2917, 0.1969, 0.958], ["O", 0.4546, 0.3474, 0.6991], ["Al", 0.2328, 0.868, 0.9272], ["Al", 0.3563, 0.1858, 0.9215], ["O", 0.8987, 0.1739, 0.6519], ["Al", 0.0786, 0.4849, 0.725], ["O", 0.8423, 0.0311, 0.8059]]}, "structure_after_r2scan": {"lattice_angstrom": [[9.567, 5.524, 0.0], [-9.567, 5.524, 0.0], [0.0, 0.0, 45.935]], "sites_fractional": [["Ga", 0.9931, 0.4975, 0.6081], ["Ga", 0.167, 0.8326, 0.6101], ["Ga", 0.0033, 0.995, 0.6117], ["Ga", 0.1683, 0.3344, 0.6104], ["Ga", 0.3249, 0.6658, 0.6068], ["Ga", 0.3413, 0.165, 0.6139], ["Ga", 0.4941, 0.498, 0.6096], ["Ga", 0.6651, 0.8307, 0.6108], ["Ga", 0.4991, 0.9952, 0.6124], ["Ga", 0.6635, 0.3315, 0.61], ["Ga", 0.8214, 0.6611, 0.612], ["Ga", 0.8399, 0.1671, 0.6128], ["N", 0.1585, 0.6654, 0.5945], ["N", 0.3349, 0.9975, 0.5968], ["N", 0.1698, 0.1654, 0.5988], ["N", 0.3297, 0.4994, 0.5952], ["N", 0.4995, 0.8308, 0.5968], ["N", 0.4979, 0.3335, 0.5965], ["N", 0.662, 0.6653, 0.5964], ["N", 0.8351, 0.998, 0.5982], ["N", 0.6689, 0.1631, 0.5987], ["N", 0.8276, 0.5, 0.5959], ["N", 0.9948, 0.8254, 0.5976], ["N", 0.0004, 0.3326, 0.5968], ["Ga", 0.1652, 0.667, 0.5531], ["Ga", 0.334, 0.0002, 0.5547], ["Ga", 0.1679, 0.1664, 0.5554], ["Ga", 0.3329, 0.4994, 0.5535], ["Ga", 0.5008, 0.834, 0.5543], ["Ga", 0.4992, 0.3329, 0.5545], ["Ga", 0.6664, 0.6666, 0.5542], ["Ga", 0.8339, 0.0, 0.5551], ["Ga", 0.6672, 0.1658, 0.5553], ["Ga", 0.8323, 0.5007, 0.554], ["Ga", 0.999, 0.8316, 0.5548], ["Ga", 0.0001, 0.3328, 0.5543], ["N", 0.0, 0.5, 0.5403], ["N", 0.1667, 0.8333, 0.5403], ["N", 0.0, 0.0, 0.5403], ["N", 0.1667, 0.3333, 0.5403], ["N", 0.3333, 0.6667, 0.5403], ["N", 0.3333, 0.1667, 0.5403], ["N", 0.5, 0.5, 0.5403], ["N", 0.6667, 0.8333, 0.5403], ["N", 0.5, 0.0, 0.5403], ["N", 0.6667, 0.3333, 0.5403], ["N", 0.8333, 0.6667, 0.5403], ["N", 0.8333, 0.1667, 0.5403], ["Ga", 0.0, 0.5, 0.4977], ["Ga", 0.1667, 0.8333, 0.4977], ["Ga", 0.0, 0.0, 0.4977], ["Ga", 0.1667, 0.3333, 0.4977], ["Ga", 0.3333, 0.6667, 0.4977], ["Ga", 0.3333, 0.1667, 0.4977], ["Ga", 0.5, 0.5, 0.4977], ["Ga", 0.6667, 0.8333, 0.4977], ["Ga", 0.5, 0.0, 0.4977], ["Ga", 0.6667, 0.3333, 0.4977], ["Ga", 0.8333, 0.6667, 0.4977], ["Ga", 0.8333, 0.1667, 0.4977], ["N", 0.1667, 0.6667, 0.4838], ["N", 0.3333, 1.0, 0.4838], ["N", 0.1667, 0.1667, 0.4838], ["N", 0.3333, 0.5, 0.4838], ["N", 0.5, 0.8333, 0.4838], ["N", 0.5, 0.3333, 0.4838], ["N", 0.6667, 0.6667, 0.4838], ["N", 0.8333, 1.0, 0.4838], ["N", 0.6667, 0.1667, 0.4838], ["N", 0.8333, 0.5, 0.4838], ["N", 0.0, 0.8333, 0.4838], ["N", 1.0, 0.3333, 0.4838], ["Ga", 0.1667, 0.6667, 0.4412], ["Ga", 0.3333, 1.0, 0.4412], ["Ga", 0.1667, 0.1667, 0.4412], ["Ga", 0.3333, 0.5, 0.4412], ["Ga", 0.5, 0.8333, 0.4412], ["Ga", 0.5, 0.3333, 0.4412], ["Ga", 0.6667, 0.6667, 0.4412], ["Ga", 0.8333, 1.0, 0.4412], ["Ga", 0.6667, 0.1667, 0.4412], ["Ga", 0.8333, 0.5, 0.4412], ["Ga", 0.0, 0.8333, 0.4412], ["Ga", 1.0, 0.3333, 0.4412], ["N", 0.0, 0.5, 0.4273], ["N", 0.1667, 0.8333, 0.4273], ["N", 0.0, 0.0, 0.4273], ["N", 0.1667, 0.3333, 0.4273], ["N", 0.3333, 0.6667, 0.4273], ["N", 0.3333, 0.1667, 0.4273], ["N", 0.5, 0.5, 0.4273], ["N", 0.6667, 0.8333, 0.4273], ["N", 0.5, 0.0, 0.4273], ["N", 0.6667, 0.3333, 0.4273], ["N", 0.8333, 0.6667, 0.4273], ["N", 0.8333, 0.1667, 0.4273], ["Ga", 0.0, 0.5, 0.3847], ["Ga", 0.1667, 0.8333, 0.3847], ["Ga", 0.0, 0.0, 0.3847], ["Ga", 0.1667, 0.3333, 0.3847], ["Ga", 0.3333, 0.6667, 0.3847], ["Ga", 0.3333, 0.1667, 0.3847], ["Ga", 0.5, 0.5, 0.3847], ["Ga", 0.6667, 0.8333, 0.3847], ["Ga", 0.5, 0.0, 0.3847], ["Ga", 0.6667, 0.3333, 0.3847], ["Ga", 0.8333, 0.6667, 0.3847], ["Ga", 0.8333, 0.1667, 0.3847], ["N", 0.1667, 0.6667, 0.3707], ["N", 0.3333, 1.0, 0.3707], ["N", 0.1667, 0.1667, 0.3707], ["N", 0.3333, 0.5, 0.3707], ["N", 0.5, 0.8333, 0.3707], ["N", 0.5, 0.3333, 0.3707], ["N", 0.6667, 0.6667, 0.3707], ["N", 0.8333, 1.0, 0.3707], ["N", 0.6667, 0.1667, 0.3707], ["N", 0.8333, 0.5, 0.3707], ["N", 0.0, 0.8333, 0.3707], ["N", 1.0, 0.3333, 0.3707], ["H", 0.3333, 1.0, 0.3485], ["H", 0.1667, 0.1667, 0.3485], ["H", 0.3333, 0.5, 0.3485], ["H", 0.5, 0.8333, 0.3485], ["H", 0.6667, 0.6667, 0.3485], ["H", 0.6667, 0.1667, 0.3485], ["H", 0.8333, 0.5, 0.3485], ["H", 0.0, 0.8333, 0.3485], ["H", 1.0, 0.3333, 0.3485], ["Ga", 0.0019, 0.5019, 0.0006], ["Ga", 0.1687, 0.8336, 0.0008], ["Ga", 0.0019, 0.9994, 0.0035], ["Ga", 0.1607, 0.3281, 0.9996], ["Ga", 0.3431, 0.6678, 0.9977], ["Ga", 0.3288, 0.1727, 0.9965], ["Ga", 0.5055, 0.4996, 0.0006], ["Ga", 0.6689, 0.8404, 0.0001], ["Ga", 0.5041, 0.0036, 0.0009], ["Ga", 0.6715, 0.3375, 0.0033], ["Ga", 0.8384, 0.6716, 0.9995], ["Ga", 0.8336, 0.1698, 0.9993], ["N", 0.1746, 0.6664, 0.013], ["N", 0.335, 0.0062, 0.0117], ["N", 0.1682, 0.1696, 0.015], ["N", 0.3335, 0.4968, 0.0117], ["N", 0.4996, 0.8347, 0.0142], ["N", 0.4986, 0.3312, 0.0139], ["N", 0.6695, 0.6713, 0.0136], ["N", 0.8351, 0.0055, 0.0145], ["N", 0.6687, 0.1686, 0.0151], ["N", 0.8392, 0.5061, 0.0151], ["N", 0.0034, 0.8323, 0.0155], ["N", 0.9999, 0.3358, 0.0142], ["Ga", 0.1683, 0.6664, 0.056], ["Ga", 0.3337, 0.0019, 0.0555], ["Ga", 0.1678, 0.1677, 0.0568], ["Ga", 0.333, 0.4996, 0.0556], ["Ga", 0.4997, 0.8331, 0.0565], ["Ga", 0.4986, 0.3322, 0.0564], ["Ga", 0.6677, 0.6677, 0.0562], ["Ga", 0.8331, 0.0011, 0.0567], ["Ga", 0.6674, 0.1666, 0.057], ["Ga", 0.8349, 0.5017, 0.057], ["Ga", 0.0, 0.8323, 0.0572], ["Ga", 0.9997, 0.3334, 0.0565], ["N", 0.0, 0.5, 0.0705], ["N", 0.1667, 0.8333, 0.0705], ["N", 0.0, 0.0, 0.0705], ["N", 0.1667, 0.3333, 0.0705], ["N", 0.3333, 0.6667, 0.0705], ["N", 0.3333, 0.1667, 0.0705], ["N", 0.5, 0.5, 0.0705], ["N", 0.6667, 0.8333, 0.0705], ["N", 0.5, 0.0, 0.0705], ["N", 0.6667, 0.3333, 0.0705], ["N", 0.8333, 0.6667, 0.0705], ["N", 0.8333, 0.1667, 0.0705], ["Ga", 0.0, 0.5, 0.1131], ["Ga", 0.1667, 0.8333, 0.1131], ["Ga", 0.0, 0.0, 0.1131], ["Ga", 0.1667, 0.3333, 0.1131], ["Ga", 0.3333, 0.6667, 0.1131], ["Ga", 0.3333, 0.1667, 0.1131], ["Ga", 0.5, 0.5, 0.1131], ["Ga", 0.6667, 0.8333, 0.1131], ["Ga", 0.5, 0.0, 0.1131], ["Ga", 0.6667, 0.3333, 0.1131], ["Ga", 0.8333, 0.6667, 0.1131], ["Ga", 0.8333, 0.1667, 0.1131], ["N", 0.1667, 0.6667, 0.127], ["N", 0.3333, 1.0, 0.127], ["N", 0.1667, 0.1667, 0.127], ["N", 0.3333, 0.5, 0.127], ["N", 0.5, 0.8333, 0.127], ["N", 0.5, 0.3333, 0.127], ["N", 0.6667, 0.6667, 0.127], ["N", 0.8333, 1.0, 0.127], ["N", 0.6667, 0.1667, 0.127], ["N", 0.8333, 0.5, 0.127], ["N", 0.0, 0.8333, 0.127], ["N", 1.0, 0.3333, 0.127], ["Ga", 0.1667, 0.6667, 0.1696], ["Ga", 0.3333, 1.0, 0.1696], ["Ga", 0.1667, 0.1667, 0.1696], ["Ga", 0.3333, 0.5, 0.1696], ["Ga", 0.5, 0.8333, 0.1696], ["Ga", 0.5, 0.3333, 0.1696], ["Ga", 0.6667, 0.6667, 0.1696], ["Ga", 0.8333, 1.0, 0.1696], ["Ga", 0.6667, 0.1667, 0.1696], ["Ga", 0.8333, 0.5, 0.1696], ["Ga", 0.0, 0.8333, 0.1696], ["Ga", 1.0, 0.3333, 0.1696], ["N", 0.0, 0.5, 0.1836], ["N", 0.1667, 0.8333, 0.1836], ["N", 0.0, 0.0, 0.1836], ["N", 0.1667, 0.3333, 0.1836], ["N", 0.3333, 0.6667, 0.1836], ["N", 0.3333, 0.1667, 0.1836], ["N", 0.5, 0.5, 0.1836], ["N", 0.6667, 0.8333, 0.1836], ["N", 0.5, 0.0, 0.1836], ["N", 0.6667, 0.3333, 0.1836], ["N", 0.8333, 0.6667, 0.1836], ["N", 0.8333, 0.1667, 0.1836], ["Ga", 0.0, 0.5, 0.2262], ["Ga", 0.1667, 0.8333, 0.2262], ["Ga", 0.0, 0.0, 0.2262], ["Ga", 0.1667, 0.3333, 0.2262], ["Ga", 0.3333, 0.6667, 0.2262], ["Ga", 0.3333, 0.1667, 0.2262], ["Ga", 0.5, 0.5, 0.2262], ["Ga", 0.6667, 0.8333, 0.2262], ["Ga", 0.5, 0.0, 0.2262], ["Ga", 0.6667, 0.3333, 0.2262], ["Ga", 0.8333, 0.6667, 0.2262], ["Ga", 0.8333, 0.1667, 0.2262], ["N", 0.1667, 0.6667, 0.2401], ["N", 0.3333, 1.0, 0.2401], ["N", 0.1667, 0.1667, 0.2401], ["N", 0.3333, 0.5, 0.2401], ["N", 0.5, 0.8333, 0.2401], ["N", 0.5, 0.3333, 0.2401], ["N", 0.6667, 0.6667, 0.2401], ["N", 0.8333, 1.0, 0.2401], ["N", 0.6667, 0.1667, 0.2401], ["N", 0.8333, 0.5, 0.2401], ["N", 0.0, 0.8333, 0.2401], ["N", 1.0, 0.3333, 0.2401], ["H", 0.3333, 1.0, 0.2623], ["H", 0.1667, 0.1667, 0.2623], ["H", 0.3333, 0.5, 0.2623], ["H", 0.5, 0.8333, 0.2623], ["H", 0.6667, 0.6667, 0.2623], ["H", 0.6667, 0.1667, 0.2623], ["H", 0.8333, 0.5, 0.2623], ["H", 0.0, 0.8333, 0.2623], ["H", 1.0, 0.3333, 0.2623], ["O", 0.6322, 0.6352, 0.7106], ["N", 0.844, 0.6628, 0.9579], ["Al", 0.0322, 0.3128, 0.6742], ["Al", 0.44, 0.4352, 0.879], ["Al", 0.2589, 0.1942, 0.7658], ["N", 0.9352, 0.0246, 0.9127], ["O", 0.9931, 0.6672, 0.685], ["O", 0.6183, 0.3067, 0.8043], ["O", 0.6819, 0.3536, 0.8608], ["O", 0.0881, 0.2066, 0.6967], ["O", 0.1555, 0.4066, 0.7461], ["O", 0.8029, 0.8676, 0.7532], ["Al", 0.9448, 0.1684, 0.8305], ["O", 0.7429, 0.5974, 0.82], ["N", 0.68, 0.9528, 0.7059], ["O", 0.4887, 0.9624, 0.6522], ["O", 0.4895, 0.1173, 0.6999], ["O", 0.3677, 0.8405, 0.9192], ["O", 0.5944, 0.7865, 0.8067], ["O", 0.3475, 0.5082, 0.8046], ["O", 0.2799, 0.3884, 0.8598], ["In", 0.2521, 0.184, 0.6823], ["O", 0.4427, 0.0422, 0.8105], ["O", 0.3708, 0.3808, 0.753], ["O", 0.1029, 0.9342, 0.8661], ["Al", 0.1289, 0.6461, 0.6657], ["Al", 0.9003, 0.0316, 0.7717], ["O", 0.005, 0.5024, 0.9584], ["O", 0.8773, 0.148, 0.7507], ["In", 0.6325, 0.1707, 0.8376], ["Al", 0.7679, 0.8589, 0.8224], ["O", 0.3605, 0.8388, 0.697], ["Al", 0.9864, 0.3423, 0.943], ["O", 0.9261, 0.8732, 0.7014], ["O", 0.929, 0.6519, 0.8557], ["O", 0.0392, 0.8067, 0.7529], ["In", 0.7916, 0.0744, 0.8922], ["O", 0.6764, 0.2102, 0.7399], ["Al", 0.5503, 0.2794, 0.6781], ["O", 0.5437, 0.0141, 0.9612], ["O", 0.6298, 0.6861, 0.9172], ["Al", 0.8283, 0.5157, 0.6683], ["Al", 0.2372, 0.3326, 0.8221], ["N", 0.4576, 0.6982, 0.7506], ["Al", 0.621, 0.2999, 0.8972], ["O", 0.4704, 0.5224, 0.6488], ["O", 0.5351, 0.4975, 0.9602], ["O", 0.1509, 0.857, 0.8189], ["Al", 0.4388, 0.1862, 0.7977], ["O", 0.0106, 0.9651, 0.6513], ["Al", 0.0709, 0.05, 0.886], ["O", 0.9285, 0.5866, 0.7917], ["O", 0.1019, 0.2902, 0.9602], ["Al", 0.9976, 0.6521, 0.9448], ["O", 0.5942, 0.8871, 0.9031], ["Al", 0.195, 0.369, 0.8954], ["O", 0.4866, 0.9858, 0.8588], ["Al", 0.4228, 0.8418, 0.882], ["O", 0.153, 0.7964, 0.9615], ["Al", 0.6889, 0.496, 0.9455], ["O", 0.0481, 0.1114, 0.8504], ["Al", 0.048, 0.2283, 0.7338], ["O", 0.8142, 0.1705, 0.8515], ["In", 0.8546, 0.9848, 0.6759], ["O", 0.6796, 0.3544, 0.649], ["Al", 0.7683, 0.1381, 0.7223], ["In", 0.8285, 0.8402, 0.9381], ["O", 0.5114, 0.1928, 0.9282], ["N", 0.0763, 0.0917, 0.7532], ["O", 0.6695, 0.8247, 0.6523], ["O", 0.6899, 0.352, 0.9638], ["Al", 0.6154, 0.7405, 0.8811], ["O", 0.1516, 0.5122, 0.6894], ["Al", 0.6451, 0.7837, 0.7303], ["Al", 0.3298, 0.5095, 0.7643], ["O", 0.9319, 0.4893, 0.7394], ["O", 0.8266, 0.2095, 0.9597], ["O", 0.3657, 0.4841, 0.9097], ["Al", 0.0465, 0.8517, 0.6777], ["Al", 0.4914, 0.0974, 0.7381], ["O", 0.0455, 0.3623, 0.9073], ["Al", 0.353, 0.9841, 0.6751], ["O", 0.7677, 0.6323, 0.6528], ["O", 0.1873, 0.3663, 0.6512], ["Al", 0.4885, 0.8275, 0.7811], ["O", 0.2738, 0.6469, 0.6453], ["Al", 0.5231, 0.8612, 0.6784], ["O", 0.7166, 0.4755, 0.9096], ["Al", 0.5364, 0.4602, 0.7299], ["Al", 0.9779, 0.9027, 0.7377], ["Al", 0.43, 0.6685, 0.8257], ["O", 0.6753, 0.8675, 0.9607], ["O", 0.007, 0.9888, 0.9646], ["O", 0.9338, 0.8708, 0.8139], ["O", 0.2218, 0.0091, 0.9161], ["Al", 0.3224, 0.5408, 0.6649], ["O", 0.7523, 0.8627, 0.8599], ["Al", 0.9495, 0.7161, 0.8177], ["Al", 0.5233, 0.8641, 0.9408], ["O", 0.3595, 0.767, 0.8092], ["Al", 0.0876, 0.7673, 0.8728], ["O", 0.7218, 0.2089, 0.9085], ["O", 0.4109, 0.6819, 0.9579], ["O", 0.1905, 0.2114, 0.9072], ["Al", 0.7514, 0.3972, 0.7342], ["N", 0.3824, 0.1566, 0.6532], ["O", 0.7201, 0.4103, 0.6976], ["O", 0.0695, 0.7246, 0.9106], ["Al", 0.1121, 0.9998, 0.8282], ["O", 0.1814, 0.659, 0.7436], ["N", 0.6662, 0.4701, 0.7548], ["Al", 0.4767, 0.5875, 0.9378], ["O", 0.1782, 0.8268, 0.651], ["O", 0.0746, 0.3022, 0.8114], ["O", 0.4595, 0.9335, 0.754], ["Al", 0.7386, 0.5357, 0.8572], ["Al", 0.7263, 0.484, 0.7913], ["O", 0.9283, 0.2914, 0.7069], ["O", 0.4452, 0.2881, 0.8891], ["O", 0.2039, 0.9787, 0.6954], ["Al", 0.656, 0.1881, 0.9451], ["Al", 0.3246, 0.8863, 0.8303], ["O", 0.9733, 0.4996, 0.6483], ["O", 0.4513, 0.7051, 0.8636], ["Al", 0.0239, 0.6501, 0.7588], ["O", 0.2498, 0.782, 0.8641], ["N", 0.27, 0.187, 0.8077], ["O", 0.3929, 0.1502, 0.7594], ["Al", 0.1015, 0.1389, 0.943], ["O", 0.4621, 0.6791, 0.6847], ["O", 0.5972, 0.5707, 0.8663], ["Al", 0.3533, 0.7749, 0.7322], ["Al", 0.6138, 0.6496, 0.6707], ["O", 0.2874, 0.1958, 0.9579], ["O", 0.4543, 0.3479, 0.6991], ["Al", 0.2284, 0.8653, 0.9271], ["Al", 0.3515, 0.1836, 0.9211], ["O", 0.8966, 0.1739, 0.652], ["Al", 0.0772, 0.4862, 0.7254], ["O", 0.8354, 0.0306, 0.8061]]}, "definitions": "The barrier for holes is the channel's valence edge less the insulator's, and that for electrons is the insulator's conduction edge less the channel's. By our own rule, the glass's valence edge passes over one filled level for every 20 anions, which in oxides usually puts it 0.2 to 0.7 eV under the highest, and with nitrogen can put it further. Its conduction edge passes over up to as many empty levels that are spread over fewer than ten atoms.", "run_times": ["r²SCAN and HSE06 on the channel's crystal (4 atoms): 11 s on 16 vCPUs (Intel Xeon).", "melt, quench and vibrations of the glass with PET-MAD, 6 runs (124 atoms): 2,678 to 4,357 s each on 4 vCPUs (AMD EPYC).", "r²SCAN relaxation of the glass in the DFT code, 6 runs (124 atoms): 111 to 224 s each on 16 vCPUs (AMD EPYC, Intel Xeon).", "levels of the glass in the DFT code, once with HSE06 and twice with dielectric-dependent PBE0, 6 runs (124 atoms): 157 to 560 s each on 16 vCPUs (AMD EPYC, Intel Xeon).", "melt and quench of the insulator on the channel with PET-MAD, 10 runs (308 atoms): 1,032 to 2,370 s each on 16 vCPUs (AMD EPYC, Intel Xeon).", "r²SCAN relaxation of the stack in the DFT code, 10 runs (398 atoms): 231 to 780 s each on 16 vCPUs (AMD EPYC, Intel Xeon)."]}